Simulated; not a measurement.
{"formula": "SmZrF7", "space_group": "P2_1", "property": "band gap", "method": {"name": "HSE06, without phonons or spin–orbit coupling", "program": "our DFT code", "known_error": "In our tests on 19 halides to which it gave over 6 eV, HSE06 was 2 eV narrower than the measured gap on average."}, "notes": ["Real 4f levels can lie within the gap, and absorb light below it.", "Coordinates of k are in the reciprocal axes of the conventional cell.", "The remaining notes are on the crystal's structure and ground state.", "Sm is calculated as trivalent, with its 4f electrons held in the core, so their moment and levels are left out. Its PAW file is pslibrary's, regenerated with an added f projector that was set by agreement with VASP."], "caution": "The crystal's structure or ground state is in some doubt; see the notes after the results.", "structure": {"cell": {"a": 6.164, "b": 5.811, "c": 8.333, "beta": 102.71}, "sites": [["Sm", "2a", 0.1551, 0, 0.1873], ["Zr", "2a", 0.3128, 0.9909, 0.7248], ["F", "2a", 0.0673, 0.224, 0.7109], ["F", "2a", 0.0526, 0.3096, 0.0246], ["F", "2a", 0.1004, 0.7224, 0.7084], ["F", "2a", 0.2641, -0.0016, 0.4786], ["F", "2a", 0.3576, 0.9853, 0.9713], ["F", "2a", 0.4491, 0.2512, 0.2675], ["F", "2a", 0.4412, 0.7273, 0.255]], "relaxed_in": "r²SCAN", "starting_structure": "a measured one from the Crystallography Open Database"}, "values": {"band_gap_eV": 8.45, "gap_type": "indirect, but nearly direct", "valence_top_at": "zone-boundary point k = (0.5, 0, −0.5)", "conduction_bottom_at": "Γ", "least_direct_gap_eV": 8.46, "least_direct_gap_at": "Γ"}, "ground_state": {"method": "r²SCAN", "program": "our DFT code", "energy_above_hull_meV_per_atom": 26, "band_gap_eV": 6.92, "magnetic_order_without_4f_moments": "none"}, "notes_on_the_results": {"notes": ["The remaining notes are on the crystal's structure and ground state.", "Another structure of this formula, one from the Materials Project in space group P2_1/c, lies 5 meV per atom below the crystal."]}, "run_times": {"this_property": ["Our DFT code, HSE06 single point with band energies (18 atoms, 18 k-points, bands at 2 k-points): 49 s on 16 vCPUs (Intel Xeon)."]}}